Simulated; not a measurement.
{"formula": "CuAlO2", "space_group": "R-3m", "property": "point defect", "of": {"defect": "Mg on Cu's site"}, "method": {"name": "r²SCAN supercell at one k-point, searched from several starting structures in PBEsol, corrected for its size, and set against HSE06's band edges", "program": "VASP 6.6.1, with our DFT code for the band edges and the permittivity, and pydefect 0.10.1 for the correction", "known_error": "Twenty donors' levels were 0.15 eV from measured ones on average, but the seven deeper than 0.1 eV were 0.4 off and the worst 1.4; formation energies were 0.5 eV off for Schottky and Frenkel pairs, nearly all in halides, and a like calculation of neutral oxygen vacancies was 0.8 eV off."}, "notes": ["Charges from +1 to −1 were calculated, in a supercell of 80 atoms whose images lie 9.9 Å apart. There, at one mean-value k-point, away from Γ, VASP relaxed six defect structures with PBEsol, and then, with r²SCAN, the best at each charge that the defect held. A relaxation stops, often at its first step in the second functional, once it is predicted to gain under 4 meV more in the first or 8 meV in the second, and that gain is counted. One that runs out of steps may have up to 50 meV left. The size correction (after Kumagai and Oba) uses a static permittivity of 6.7 to 10.2 by axis.", "O₂ is taken as no richer than at 1000 K and 1 bar, and all else is at 0 K.", "The remaining notes are on the crystal's structure and ground state.", "r²SCAN puts Cu's and Ag's filled d levels too high, so such a compound's gap is typically 0.8 to 1.5 eV too narrow, and can close."], "caution": "Some of these results are doubtful; see the notes after them.", "structure": {"cell": {"a": 2.845, "c": 16.943}, "sites": [["Cu", "3a", 0, 0, 0], ["Al", "3b", 0, 0, 0.5], ["O", "6c", 0, 0, 0.1098]], "relaxed_in": "r²SCAN", "starting_structure": "a calculated one from the Materials Project"}, "values": {"host_band_gap_eV": 3.48, "stable_charges": [1, 0, -1], "transition_levels": [{"charges": "+1/0", "above_valence_band_eV": 2.58, "below_conduction_band_eV": 0.9}, {"charges": "0/-1", "above_valence_band_eV": 3.23, "below_conduction_band_eV": 0.26}], "formation_energy_with_fermi_level_at_valence_band_top_eV": {"+1": 1.29, "0": 3.88, "-1": 7.11}, "formation_energy_with_fermi_level_in_mid_gap_eV": 3.04, "growth_for_these_energies": {"favours_the_defect": "most", "chemical_potentials_from_elements_at_0_K_eV": {"Mg": -4.48, "Cu": 0.0}, "in_equilibrium_with": ["elemental Cu", "solid MgAl₂O₄ from the Materials Project"]}, "unpaired_electrons": {"+1": 0, "0": 1, "-1": 0}, "capture_of_a_carrier": {"charge_before": 0, "captures": "hole", "zero_phonon_line_eV": 2.58, "relaxation_energy_eV": 0.29, "mean_phonon_energy_meV": 76, "huang_rhys_factor": 3.7, "classical_barrier_to_nonradiative_capture_eV": 4.61, "emission_peak_if_radiative_eV": 2.3, "emission_width_at_300_K_eV": 0.37}}, "ground_state": {"method": "r²SCAN", "program": "our DFT code", "energy_above_hull_meV_per_atom": 0, "magnetic_order": "none"}, "notes_on_the_results": {"notes": ["Aligned by the mean electrostatic potential, HSE06's valence-band top lies 0.87 eV below r²SCAN's, and its conduction-band bottom 0.35 eV above r²SCAN's, whose gap is 2.26 eV with the supercell's settings. Unless it is said below, a deep level stays put while those edges move, so its depth changes by that edge's shift.", "At a charge of +1, it has 2 O at 1.90 Å, where Cu had 2 O at 1.86 Å. At a charge of 0, with one unpaired electron and 58% of the atoms' spin on one Mg and six Cu, it has 2 O at 1.93 Å, where Cu had 2 O at 1.86 Å. At a charge of −1, it has 2 O at 1.96 Å, where Cu had 2 O at 1.86 Å.", "At a charge of 0 the defect can capture a hole from the valence-band top, which frees 2.58 eV. The atoms then move, by 1.1 amu^½ Å in mass-weighted distance, and give 0.29 eV to phonons, so the emission peaks at 2.30 eV. Of that relaxation, 0.16 eV is the correction for the cell's size, mostly for the ions' polarisation beyond it. The motion and its forces are only those within the cell. By the forces that set off that motion, the phonons' mean energy is 76 meV, and so the Huang–Rhys factor is 3.7. That makes the band 0.35 eV wide at half its height in the cold, and 0.37 eV at 300 K. The two states' parabolas cross 4.6 eV up, which is the classical barrier to capture without light. Any error in HSE06's gap passes into these energies. Stiff modes rule the phonons' mean energy, so the Huang–Rhys factor is a lower bound. In our tests in GaN, this method's emission peaks were 0.15 to 0.9 eV too low.", "The level (0/−1) lies inside r²SCAN's own conduction band, and would leave the gap if it moved with that edge to HSE06's. Only the nearest neighbours are listed, so longer bonds may be left out. HSE06 often makes so wide a gap too narrow, by a few tenths of an eV or, in the widest, by over 2 eV, so levels may lie further from one edge or both than is given, and one just inside the true gap may be missed. The edges' error also passes into the formation energies of charged states, and of those with a shallow or localised carrier."]}, "run_times": {"this_property": ["Our DFT code, r²SCAN single point (4 atoms, 256 k-points): 4 s on 4 vCPUs (Intel Xeon).", "Our DFT code, HSE06 single point with band energies (4 atoms, 256 k-points, bands at 5 k-points): 23 s on 16 vCPUs (AMD EPYC).", "Our DFT code, r²SCAN single point with band energies (4 atoms, 500 k-points, bands at 4 k-points): 5 s on 4 vCPUs (AMD EPYC).", "Our DFT code, r²SCAN DFPT Γ-point phonons, permittivity and Born charges with their ground state (4 atoms, 400 k-points, further k-points of its own for the field's response): 13 s on 4 vCPUs (AMD EPYC).", "pydefect, finite-size charge corrections, 8 runs: 2 to 3 s each on 4 vCPUs, summing to 17 s.", "Its runs, timed or not, include those on the perfect crystal, and any on an element, but not those behind its hull of competing phases."]}}